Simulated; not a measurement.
{"formula": "YIrGa4Al", "space_group": "P4/mmm", "property": "relaxed structure and formation energy", "method": {"name": "r²SCAN", "program": "dft", "known_error": "On alloys and other crystals with few anions or none in our tests, it missed measured formation enthalpies by 0.05 eV per atom and volumes by 1.5% on average. Its competing phases and elements may have used any of our builds. Put on one zero, their energies agreed within 0.13 meV per atom in nine of ten, but about one magnetic run in fifty ended in another state."}, "notes": ["A learned potential took the relaxation's first steps, and DFT finished it. No distortion of lower symmetry was looked for, except any that an order of spins or orbitals brings, so the crystal may be unstable against one.", "The values with spin–orbit coupling rest on a further run, with no atom moved. All the others leave it out.", "The hull is built from a list of measured and predicted phases of these elements, in the same method. Most of those were relaxed by a learned potential and then loosely by DFT, which in a few left the potential's cell as it was.", "In our tests the cohesive energies of 22 transition metals missed by 0.4 eV per atom on average, and a compound carries its elements' errors in proportion.", "The states at the Fermi level are averaged over about 0.1 eV.", "The formation energy is relative to hcp Y (ferromagnetic in r²SCAN, unlike the real metal; the moments lower that metal by about 40 meV per Y atom), fcc Ir, α-Ga and fcc Al.", "Our list of phases has no other structure of this formula, so none was compared."], "values": {"formation_energy_eV_per_atom": -0.579, "energy_above_hull_meV_per_atom": 92, "cohesive_energy_eV_per_atom": 4.32, "band_gap_eV": 0.0, "states_at_fermi_level_per_eV_per_atom": 0.26, "unenhanced_sommerfeld_coefficient_mJ_per_K2_per_mol_of_atoms": 0.61, "density_g_per_cm3": 7.7, "volume_Å3_per_atom": 18.09, "magnetic_order": "none", "formation_energy_with_spin_orbit_eV_per_atom": -0.575, "band_gap_with_spin_orbit_eV": 0.0, "states_at_fermi_level_with_spin_orbit_per_eV_per_atom": 0.26, "dimensions_of_bonding": 3, "is_polar": false, "nearest_neighbours_Å": {"Ir–Ga": 2.54, "Ga–Al": 2.98, "Y–Ga": 2.98}, "neighbours": {"Y": "8 Ga at 2.98 Å, 4 Al at 3.06 Å and 2 Ir at 3.39 Å", "Ir": "8 Ga at 2.54 Å and 2 Y at 3.39 Å", "Ga": "2 Ir at 2.54 Å, 5 Ga (1 at 2.68 and 4 at 3.06 Å), 2 Y at 2.98 Å and 2 Al at 2.98 Å", "Al": "8 Ga at 2.98 Å and 4 Y at 3.06 Å [cuboctahedron]"}, "lowest_mixture_of_other_formulas": [{"formula": "Y4Ir3Ga16", "space_group": "P4/mmm", "share_of_atoms": 0.657, "formation_energy_eV_per_atom": -0.671, "structure_is_by_analogy": true}, {"formula": "Ir2Al5", "space_group": "P6_3/mmc", "share_of_atoms": 0.2, "formation_energy_eV_per_atom": -0.814, "structure_is_by_analogy": true}, {"formula": "YGa6", "space_group": "P4/nbm", "share_of_atoms": 0.08, "formation_energy_eV_per_atom": -0.345, "structure_is_from": "the Materials Project"}, {"formula": "Y3Ga8", "space_group": "C2/m", "share_of_atoms": 0.063, "formation_energy_eV_per_atom": -0.64, "structure_is_by_analogy": true}], "energy_above_that_mixture_meV_per_atom": 92}, "structure": {"cell": {"a": 4.323, "c": 6.777}, "sites": [["Y", "1a", 0, 0, 0], ["Ir", "1b", 0, 0, 0.5], ["Ga", "4i", 0, 0.5, 0.3026], ["Al", "1c", 0.5, 0.5, 0]], "relaxed_in": "r²SCAN", "before_relaxation": {"source": "a calculated one from the Open Quantum Materials Database", "space_group": "P4/mmm", "cell": {"a": 4.348, "c": 6.856}, "sites": [["Y", "1a", 0, 0, 0], ["Ir", "1b", 0, 0, 0.5], ["Ga", "4i", 0, 0.5, 0.3017], ["Al", "1c", 0.5, 0.5, 0]]}}, "notes_on_the_results": {"notes": ["No lower state came from starting with parallel or opposed spins."]}, "run_times": {"relaxation_and_ground_state": ["The learned potential PET-MAD, first guess at the structure, which DFT may not use (7 atoms): 14 s on 4 vCPUs (AMD EPYC).", "r²SCAN single point, 9 runs: from 6 s (7 atoms, 256 k-points, light settings) to 27 s (14 atoms, 128 k-points, spin-polarised, light settings) on 4 vCPUs (AMD EPYC), summing to 2.1 min.", "r²SCAN relaxation (7 atoms, 294 k-points, 4 steps): 14 s on 4 vCPUs (AMD EPYC).", "r²SCAN relaxation (7 atoms, 640 k-points, 4 steps): 9 s on 16 vCPUs (AMD EPYC).", "r²SCAN single point with band energies (7 atoms, 384 k-points, bands at 179 k-points): 15 s on 4 vCPUs (AMD EPYC).", "r²SCAN single point with density of states (7 atoms, 245 k-points, 1,960-point k-mesh for the density of states): 11 s on 4 vCPUs (AMD EPYC).", "r²SCAN+SOC single point with density of states (7 atoms, 245 k-points, 1,960-point k-mesh for the density of states): 18 s on 16 vCPUs (AMD EPYC).", "Together these used 19 vCPU-minutes."]}}